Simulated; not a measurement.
{"formula": "La2Rh4GaSi3", "space_group": "P-4m2", "property": "orbital make-up of the electronic states", "method": {"name": "r²SCAN, with Löwdin's projections of the states", "program": "our DFT code", "known_error": "In our tests on 61 crystals, our DFT code and VASP agreed within 0.05 eV on a centre and 1 point on a share nine times in ten, but another choice of orbitals often changes a share by 10 to 60% of itself, and typically moves a centre by 0.1 eV, or by 0.3 for an early metal's d and 0.7 for a metal's p."}, "notes": ["Our DFT code projects the states on free atoms' orbitals, made orthogonal by Löwdin's method, and our own script averages over energy, so counts and shares are approximate.", "A shell's centre is the mean energy of the middle 80% of its filled states, over all its element's atoms, and its marks are the means around their 10% and 90% points. Its count includes its share of the bonds, so a formally empty shell has one too.", "Energies are from the Fermi level, and states are counted down to −12 eV, or −17 for La 5d, Ga 4s, Ga 4p and Si 3p. A shell may have gaps between its marks, so its centre is a mean and needn't be a level. Weight in a distant band can pull a mark far out, and the centre too.", "Densities of states are of both spins, and are converged to about 5%, except beside narrow peaks and in dips. Those at the Fermi level are averaged over about 0.1 eV, so beside a steep edge they take in its tail.", "The rest of the states lies in shells that aren't named, such as most elements' outer s, or in no orbital, as between the atoms. Most metals' empty p shells aren't projected on, so their neighbours' counts and shares take in part of that weight.", "The d shell of La is wide enough to take in part of the neighbours' states, so its weight in the filled states and at the Fermi level can be too high.", "The f shell of La is empty in the free atom, so its count is mixed in from other states, and its weight in the filled states and at the Fermi level depends much on the projection."], "structure": {"cell": {"a": 4.215, "c": 10.005}, "sites": [["La", "2g", 0, 0.5, 0.2537], ["Rh", "1a", 0, 0, 0], ["Rh", "1b", 0.5, 0.5, 0], ["Rh", "2g", 0, 0.5, 0.6337], ["Ga", "1c", 0.5, 0.5, 0.5], ["Si", "1d", 0, 0, 0.5], ["Si", "2g", 0, 0.5, 0.8766]], "relaxed_in": "r²SCAN", "starting_structure": "a calculated one from the Alexandria database"}, "values": {"filled_shells": {"La 5d": {"electrons_per_atom": 2.1, "centre_eV": -2.85, "lower_mark_eV": -7.6, "upper_mark_eV": -0.3}, "La 4f": {"electrons_per_atom": 0.2, "centre_eV": -2.05, "lower_mark_eV": -5.1, "upper_mark_eV": -0.2}, "Rh 4d": {"electrons_per_atom": 8.4, "centre_eV": -3.0, "lower_mark_eV": -5.0, "upper_mark_eV": -1.5}, "Ga 4s": {"electrons_per_atom": 1.1, "centre_eV": -6.87, "lower_mark_eV": -9.3, "upper_mark_eV": -2.2}, "Ga 4p": {"electrons_per_atom": 2.0, "centre_eV": -3.56, "lower_mark_eV": -9.6, "upper_mark_eV": -0.4}, "Si 3p": {"electrons_per_atom": 2.7, "centre_eV": -3.54, "lower_mark_eV": -6.1, "upper_mark_eV": -0.7}}, "states_at_the_fermi_level_per_eV_per_atom": 0.61, "mean_states_per_eV_per_atom_in_ranges_from_the_fermi_level": {"−1.5 to 0 eV": 0.5, "−0.3 to 0 eV": 0.64, "0 to 0.3 eV": 0.61, "0 to 1.5 eV": 0.51}, "shares_at_the_fermi_level_percent": {"Rh 4d": 30, "La 5d": 26, "Si 3p": 23, "Ga 4p": 9, "La 4f": 3, "Ga 4s": 1, "the rest": 8}, "states_at_the_fermi_level_per_eV_per_atom_of_its_element": {"La 5d": 0.8, "La 4f": 0.09, "Rh 4d": 0.46, "Ga 4s": 0.044, "Ga 4p": 0.58, "Si 3p": 0.46}}, "ground_state": {"method": "r²SCAN", "program": "our DFT code", "energy_above_hull_meV_per_atom": 37, "magnetic_order": "none"}, "notes_on_the_results": {"notes": ["Within 1.5 eV of the Fermi level the density of states, per eV and atom and averaged over about 0.1 eV, is highest (0.68) at +0.50 eV. Within 1.5 eV of the Fermi level it is lowest (0.31) at +1.30 eV."]}, "run_times": {"this_property": ["Our DFT code, r²SCAN single point with density of states (10 atoms, 324 k-points, 1,792-point k-mesh for the density of states): 29 s on 16 vCPUs (AMD EPYC)."]}}